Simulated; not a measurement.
{"formula": "FeTi2O5", "space_group": "Cmcm", "property": "electronic permittivity and Born charges", "method": {"name": "HSE06 perturbation theory, with the ions held, on the structure from r²SCAN+U (U = 2.5 eV on Fe and 1.4 eV on Ti), in its magnetic order and averaged over that order's domains", "program": "dft", "known_error": "In our tests of HSE06 on 15 magnetic insulators, beside four in which it gave no value or didn't finish, the electronic permittivity was typically 6% from the measured one, and no crystal's mean error was much over 10%, except in two compounds of Eu, whose values were 20 and 51% too high."}, "notes": ["The indices and the reflectance, at normal incidence, hold well below the gap and above the vibrations, and the polarisability is by Clausius and Mossotti's relation. A single permittivity is a mean over directions, and the single index and the reflectance follow from the mean electronic permittivity. The principal indices are listed lowest first, and the birefringence is their spread.", "Tensors have x along a and y in the plane of a and b, and a Born tensor is that of the atom at its site's listed position, with a row for each direction of the field. An element's sites are numbered in the structure's order.", "The structure's stability wasn't tested in HSE06.", "The remaining notes are on the crystal's structure and ground state.", "In our tests on oxides, the gap in r²SCAN with a U missed measured ones by 0.5 eV on average, and was about as often too wide as too narrow.", "r²SCAN+U can choose the wrong magnetic order, or give one to a crystal that really has none."], "caution": "Some of these results are doubtful; see the notes after them.", "values": {"electronic_permittivity": 5.06, "refractive_index": 2.25, "principal_refractive_indices": [2.199, 2.251, 2.299], "birefringence": 0.1, "reflectance_below_the_gap": 0.148, "electronic_polarisability_Å3_per_formula_unit": 12.8, "electronic_permittivity_tensor": [[4.84, 0, 0], [0, 5.29, 0], [0, 0, 5.07]], "born_charges_e": [{"site": "Fe", "mean": 2.27, "tensor": [[1.75, 0, 0], [0, 2.24, 0], [0, 0, 2.83]]}, {"site": "Ti", "mean": 5.47, "tensor": [[5.74, 0, 0], [0, 5.68, 0.53], [0, 0.85, 4.99]]}, {"site": "O1", "mean": -2.65, "tensor": [[-2.21, 0, 0], [0, -1.77, 0], [0, 0, -3.98]]}, {"site": "O2", "mean": -2.42, "tensor": [[-0.92, 0, 0], [0, -3.71, 0.08], [0, 0.01, -2.65]]}, {"site": "O3", "mean": -2.86, "tensor": [[-4.59, 0, 0], [0, -2.21, -0.25], [0, -0.29, -1.77]]}]}, "structure": {"cell": {"a": 3.738, "b": 9.823, "c": 10.126}, "sites": [["Fe", "4c", 0, 0.1923, 0.25], ["Ti", "8f", 0, 0.1337, 0.5665], ["O", "4c", 0, 0.7934, 0.25], ["O", "8f", 0, 0.0456, 0.1117], ["O", "8f", 0, 0.3138, 0.0583]], "relaxed_in": "r²SCAN+U (U = 2.5 eV on Fe and 1.4 eV on Ti)", "starting_structure": "a calculated one from the Materials Project"}, "ground_state": {"method": "r²SCAN+U", "program": "dft", "energy_above_hull_meV_per_atom": 2, "magnetic_order": "antiferromagnetic"}, "notes_on_the_results": {"notes": ["Where the gap without exact exchange is narrow or closed, as it is here, HSE06's electronic permittivity can be far off."]}, "run_times": {"this_property": ["HSE06 single point (32 atoms, 24 k-points, spin-polarised): 6.7 min on 16 vCPUs (AMD EPYC).", "HSE06 DFPT permittivity and Born charges with their ground state (32 atoms, 24 k-points, spin-polarised): 58 min on 32 vCPUs (AMD EPYC).", "Together these used 33 vCPU-hours."]}}